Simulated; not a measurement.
{"formula": "Mg3TeSe2", "space_group": "Cc", "property": "surface energy and band edges", "of": {"face": "(1 0 1)", "terminations": ["Mg, with MgTeSe2 at 0.12 Å beneath it as cut", "Mg, with MgTeSe2 at 0.11 Å beneath it as cut"]}, "method": {"name": "r²SCAN+rVV10 on a slab, with HSE06 for the band edges that are marked so", "program": "dft", "known_error": "In our tests on ten faces, ionisation energies were on average 0.4 eV off in HSE06 and 0.8 in r²SCAN, and up to 1.1 and 1.7 too low (MgO), and seven faces' affinities 0.3 and 0.4 eV off on average, and up to 0.9 and 1.2; the surface energy is untested."}, "notes": ["The cut breaks 5.1 Mg–Se (2.57 to 2.59 Å) and 2.5 Mg–Te (2.76 to 2.77 Å) bonds per nm², for the two new faces together.", "The slab's two sides differ, so its energy and stress are their means, and any pair of numbers is in the order of the terminations.", "The slab is bare and stoichiometric. A learned potential (PET-OMat) chose its cut and starting positions, from which r²SCAN+rVV10 relaxed it, with its middle held. A reconstruction may have been missed.", "The remaining notes are on the crystal's structure and ground state.", "The gap in r²SCAN+rVV10 is typically 20 to 30% too narrow, by our tests.", "With spin–orbit coupling a gap in r²SCAN+rVV10 is usually too narrow, so it needn't be nearer the real one than the gap without."], "values": {"mean_surface_energy_J_per_m2": 0.56, "ionisation_energy_eV": [6.23, 6.21], "electron_affinity_eV": [3.28, 3.26], "ionisation_energy_hse06_eV": [6.49, 6.47], "electron_affinity_hse06_eV": [3.24, 3.22], "mean_tensile_surface_stress_averaged_over_directions_N_per_m": 0.2, "outer_atoms_move_out_from_slab_middle_A": [{"Mg": -0.5}, {"Mg": -0.42}]}, "structure": {"cell": {"a": 7.461, "b": 12.939, "c": 7.452, "beta": 109.3}, "sites": [["Mg", "4a", 0, 0.0824, 0], ["Mg", "4a", 0.0262, 0.239, 0.5018], ["Mg", "4a", 0.031, 0.4057, 0.0222], ["Te", "4a", 0.3934, 0.086, 0.1308], ["Se", "4a", 0.3928, 0.2544, 0.6339], ["Se", "4a", 0.3947, 0.4175, 0.1332]], "relaxed_in": "r²SCAN+rVV10", "starting_structure": "a calculated one from the Alexandria database", "slab": {"atoms": 96, "thickness_A": 17.3, "surface_cell": {"a": 12.16, "b": 12.94, "gamma": 90.0}}}, "ground_state": {"method": "r²SCAN+rVV10", "program": "dft", "energy_above_hull_meV_per_atom": 27, "magnetic_order": "none"}, "notes_on_the_results": {"notes": ["The values leave out spin–orbit coupling, which takes the crystal's gap from 2.95 to 2.82 eV, and can move both band edges."]}, "run_times": {"this_property": ["The learned potential PET-OMat, first guess at the structure, which DFT may not use (12 atoms): 10 s on 4 vCPUs (Intel Xeon).", "The learned potential PET-OMat, screening and relaxations of candidate slabs, 3 runs (at most 128 atoms): from 90 s (1 face) to 7.1 min (14 faces) on 16 vCPUs, summing to 10 min.", "r²SCAN+rVV10 relaxation in a fixed cell, 2 runs (cell with vacuum, 4 steps): 16 s (24 atoms, 9 k-points) and 51 s (60 atoms, 4 k-points) on 16 vCPUs (AMD EPYC).", "r²SCAN+rVV10 relaxation in a fixed cell (36 atoms, 9 k-points, cell with vacuum, 5 steps): 5 s on one H100 GPU.", "r²SCAN+rVV10 single point (24 atoms, 9 k-points, cell with vacuum): 3 s on one H100 GPU.", "r²SCAN+rVV10 single point, 4 runs: from 6 s (12 atoms, 36 k-points) to 2.7 min (96 atoms, 3 k-points, cell with vacuum) on 16 vCPUs (AMD EPYC), summing to 4.2 min.", "r²SCAN+rVV10 single point, 4 runs: from 14 s (12 atoms, 48 k-points) to 48 s (36 atoms, 9 k-points, cell with vacuum) on 4 vCPUs, summing to 1.9 min.", "r²SCAN+rVV10 single point with band energies, 3 runs (cell with vacuum): from 42 s (36 atoms, 9 k-points, bands at 20 k-points) to 4.5 min (96 atoms, 4 k-points, bands at 12 k-points) on 16 vCPUs (AMD EPYC), summing to 8.2 min.", "HSE06 single point with band energies (12 atoms, 3×3×3 k-mesh, bands at 2 k-points): 57 s on 16 vCPUs (Intel Xeon).", "r²SCAN+rVV10 single point with band energies (12 atoms, 3×3×3 k-mesh, bands at 1 k-point): 11 s on 4 vCPUs (AMD EPYC).", "HSE06 single point (24 atoms, 4 k-points, cell with vacuum): 2.8 min on 16 vCPUs (AMD EPYC).", "r²SCAN+rVV10 relaxation in a fixed cell, 3 runs (cell with vacuum, 4 steps): from 48 s (60 atoms, 3 k-points) to 1.7 min (96 atoms, 4 k-points) on 16 vCPUs (AMD EPYC), summing to 4.1 min.", "r²SCAN+rVV10 single point, 5 runs (cell with vacuum): from 14 s (60 atoms, 1 k-point) to 64 s (96 atoms, 4 k-points) on 16 vCPUs (AMD EPYC), summing to 2.9 min.", "HSE06 single point, 2 runs (60 atoms, cell with vacuum): 70 s (1 k-point) and 2.5 min (2 k-points) on 16 vCPUs (AMD EPYC).", "Together these used 10 vCPU-hours and 8 s of an H100.", "These runs were for 3 cuts of its faces together."]}}